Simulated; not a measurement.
{"formula": "Sr2AgBi", "space_group": "P4/mmm", "property": "Bader charges", "method": {"name": "r²SCAN+rVV10, with Bader's analysis of the density", "program": "our DFT code", "known_error": "In our tests on over 100 crystals, our DFT code's and VASP's mean charges of an element differed by 0.01 e in the median, and by about 0.3 e at most, in perchlorates, where our DFT code's match a calculation with all the electrons."}, "notes": ["A Bader charge is not an oxidation state: in a salt it's usually smaller, and in an alloy it also counts how the atoms share the space.", "Our own script averages the atoms' charges, and gives any maximum of the density on a bond between two like atoms of a non-metal or metalloid to those atoms.", "Electrons between the atoms, as in an electride, count as an atom's unless the density has a maximum there.", "The values leave out spin–orbit coupling."], "values": {"mean_charges_e": {"Sr": 1.33, "Ag": -1.06, "Bi": -1.61}, "mean_basin_volumes_Å3": {"Sr": 21.1, "Ag": 37.2, "Bi": 47.4}}, "structure": {"cell": {"a": 5.518, "c": 4.166}, "sites": [["Sr", "2e", 0, 0.5, 0.5], ["Ag", "1a", 0, 0, 0], ["Bi", "1c", 0.5, 0.5, 0]], "relaxed_in": "r²SCAN+rVV10", "starting_structure": "a calculated one from the Alexandria database"}, "ground_state": {"method": "r²SCAN+rVV10", "program": "our DFT code", "energy_above_hull_meV_per_atom": 137, "magnetic_order": "none"}, "notes_on_the_results": {"notes": ["The remaining notes are on the crystal's structure and ground state.", "Another structure of this formula, one built by analogy with a form of Sr₂AuBi, in space group Fm-3m, lies 59 meV per atom below the crystal."]}, "run_times": {"this_property": ["Our DFT code, r²SCAN+rVV10 single point with Bader charges (4 atoms, 1,620 k-points): 26 s on 4 vCPUs (Intel Xeon)."]}}